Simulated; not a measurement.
{"formula": "HfZrO4", "space_group": "P-4m2", "property": "core-level binding energy in X-ray photoemission", "of": {"line": "O 1s"}, "method": {"name": "HSE06 without the valence electrons' spin–orbit coupling, with a core electron taken out of one atom in a supercell of 48 atoms, and the valence electrons relaxed (ΔSCF)", "program": "dft", "known_error": "In our tests without moments, this calculation in HSE06 missed 25 measured lines of B to Ti by 0.45 eV on average, mostly on the low side."}, "notes": ["The hole leaves the supercell charged. The DFT code adds 0.52 eV for its periodic images, with the electrons' permittivity of 4.5 to 5.1 that it gives in r²SCAN.", "Counted from the valence band's top, an energy tells as much of that top as of the atom's charge, and a spectrum that is counted from the Fermi level would lie higher.", "The sites of O are numbered as the structure lists them, and a value without a site is the mean over its atoms.", "The energies are the calculation's own, with no measured line to set their scale. In the supercell, the DFT code's search for a lower state of the electrons was off. Satellites, vibrations and surfaces are left out.", "The remaining notes are on the crystal's structure and ground state.", "The gap in r²SCAN is typically 20 to 30% too narrow, by our tests."], "structure": {"cell": {"a": 3.589, "c": 5.215}, "sites": [["Hf", "1a", 0, 0, 0], ["Zr", "1c", 0.5, 0.5, 0.5], ["O", "2g", 0, 0.5, 0.1951], ["O", "2g", 0, 0.5, 0.6979]], "relaxed_in": "r²SCAN", "starting_structure": "an ordered model of a disordered alloy, made by putting other elements into a structure from the Materials Project or the Crystallography Open Database and relaxing it with the learned potential PET-OMat"}, "values": {"binding_energy_from_the_valence_band_top_eV": 526.3, "binding_energy_from_the_valence_band_top_by_site_eV": {"O1": 526.31, "O2": 526.3}, "counted_from": "the valence band's top"}, "ground_state": {"method": "r²SCAN", "program": "dft", "energy_above_hull_meV_per_atom": 38, "magnetic_order": "none"}, "notes_on_the_results": {"notes": ["The same calculation in plain r²SCAN gives a mean of 527.67 eV. Part of that difference is the core's own, and alike in all of the element's crystals."]}, "run_times": {"this_property": ["HSE06 single point (6 atoms, 64 k-points): 8 s on 16 vCPUs (AMD EPYC).", "r²SCAN DFPT permittivity and Born charges with their ground state (6 atoms, 150 k-points, further k-points of its own for the field's response): 7 s on 4 vCPUs (AMD EPYC).", "pydefect, image-charge correction: 2 s on 4 vCPUs (Intel Xeon).", "HSE06 ΔSCF core-level binding energy from a ground state and a spin-polarised core-hole run, 2 runs (48 atoms, 2×2×2 k-mesh): 8.4 to 8.5 min each on 16 vCPUs (AMD EPYC).", "r²SCAN single point (6 atoms, 64 k-points): 4 s on 4 vCPUs (AMD EPYC).", "r²SCAN ΔSCF core-level binding energy from a ground state and a spin-polarised core-hole run, 2 runs (48 atoms, 2×2×2 k-mesh): 31 to 38 s each on 16 vCPUs (AMD EPYC).", "Together these used 4.9 vCPU-hours."]}}